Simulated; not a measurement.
{"formula": "Ca3Ag2Ga2", "space_group": "Pbcm", "property": "plasma frequency and Fermi velocity", "method": {"name": "r²SCAN", "program": "The DFT code and BoltzTraP2 26.3.1", "known_error": "In our tests on 28 metals, its plasma frequencies missed the measured ones by 13% in the median and were mostly too high, most of all in the magnets Fe and FeSn, at 1.7 and 2.6 times the measured."}, "notes": ["BoltzTraP2 interpolated the bands from 2576 irreducible k-points. The sums over the Fermi surface are at 300 K, without spin–orbit coupling. The plasma frequency is Drude's, unscreened. All electrons are taken to have one mean free path λ, which isn't calculated. Correlations that make electrons heavier are left out."], "values": {"plasma_frequency_eV": 2.04, "rms_fermi_velocity_1e5_m_per_s": 2.89, "resistivity_times_mean_free_path_1e-16_ohm_m2": 36.6, "lowest_plasma_frequency_eV": 1.72, "highest_plasma_frequency_eV": 2.28, "resistivity_times_mean_free_path_along_best_axis_1e-16_ohm_m2": 31.3, "resistivity_times_mean_free_path_along_worst_axis_1e-16_ohm_m2": 47.3}, "structure": {"cell": {"a": 5.812, "b": 8.306, "c": 14.007}, "sites": [["Ca", "4d", 0.1517, 0.2524, 0.25], ["Ca", "8e", 0.3675, 0.6109, 0.1041], ["Ag", "8e", 0.1207, 0.5378, 0.5903], ["Ga", "4c", 0.1611, 0.25, 0], ["Ga", "4d", 0.3469, 0.9029, 0.25]], "relaxed_in": "r²SCAN", "starting_structure": "a calculated one from the Alexandria database"}, "ground_state": {"method": "r²SCAN", "program": "dft", "energy_above_hull_meV_per_atom": 23, "magnetic_order": "none"}, "notes_on_the_results": {"notes": ["The plasma frequency is 2.28 eV along b, 2.09 along c and 1.72 along a, with a root mean square of 2.04. On their own k-mesh, these sums have 0.46 states per eV and atom at the Fermi level.", "The resistivity times λ is 31.3 × 10⁻¹⁶ Ω m² along b, 34.5 along c and 47.3 along a, with a harmonic mean of 36.6."]}, "run_times": {"this_property": ["r²SCAN single point with band energies, 14 runs (28 atoms, 105 k-points): from 59 s (bands at 30 k-points) to 4.0 min (bands at 858 k-points) on 16 vCPUs, summing to 36 min.", "BoltzTraP2, band interpolation and Boltzmann transport, 6 runs (28 atoms, 12 bands): from 2 s (30 irreducible k-points) to 48 s (2,576 irreducible k-points) on 4 vCPUs (AMD EPYC), summing to 63 s.", "Together these used 9.7 vCPU-hours."]}}